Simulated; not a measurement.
{"series": "On bare Cr₂O₃(01-12), one Cr atom takes one hfac after another", "what_changes": "their number", "about": "These values are gathered from the members' own records, and the series may have further members that aren't given here. A pair of members is compared in the methods that have both. The methods disagree on it if two put it in opposite orders, each by more than any stated margin, and it's otherwise too close to tell if one is within that margin. Signs are counted likewise. A percentage is null where the mean size is within the margin. Agreement between methods doesn't show that they're right.", "quantities": [{"quantity": "the energy to take up the last ligand from its acid, in eV", "methods_and_checks": ["A model of a step in thermal atomic layer etching. Materials and reagents are varied systematically, so this pair needn't be a known or workable etch. Each value is the energy of its equation's right side less the left, so a large positive one is a very unfavourable step. What isn't in square brackets is a gas. Each gas is the one written molecule, though some would condense or form dimers, as those of Al and Ga do strongly. Plane-wave PAW DFT, with no zero-point terms. Learned potentials proposed the structures, r²SCAN+rVV10 converged them, and any other method is a single point on those. RPBE has no dispersion term, so can put a state that dispersion binds, as it does a large adsorbed molecule, far too high. This sort missed our check against whether acetylacetone etches oxide powders continuously, a little or not at all, which tests only an order. Over 9 cases, the energy of an atom's whole removal from one flat face in r²SCAN+rVV10 put 7 of 20 like pairs (35%) in the measured order, where the mark was 75% and chance gives 50%. So these energies alone don't tell which oxides an acid etches. No other acid was tested. Split afterwards, 4 of 6 pairs of one valence were right, but only 3 of the other 14. The likely reason is that these energies lack the entropy of the gas that is used up, and so favour a metal that takes more ligands. With two or more ligands on the atom, one search alone can miss a far lower form. "], "members": [{"member": "1", "note": "[surface] + Hhfac → [Cr with 1 hfac, 1 H]. hfac is hexafluoroacetylacetonate.", "r²SCAN+rVV10": -3.17, "HSE06-D3(BJ)": -2.91, "rev-vdW-DF2": -2.45, "RPBE": -0.89, "ωB97M-V": -3.32}, {"member": "2", "note": "[Cr with 1 hfac, 1 H] + Hhfac → [Cr with 2 hfac, 2 H]. With 2 hfac, the Cr atom has moved 2.1 Å from its site, and is already partly removed. hfac is hexafluoroacetylacetonate. By a learned potential, the surface with 2 hfac on its Cr atom and 2 H on its O atoms is metastable by about 0.8 eV. Its own record lists a doubt.", "r²SCAN+rVV10": -2.25, "HSE06-D3(BJ)": -1.89, "rev-vdW-DF2": -1.74, "RPBE": -0.28}, {"member": "3", "note": "[Cr with 2 hfac, 2 H] + Hhfac → [Cr with 3 hfac, 3 H]. With 2 hfac, the Cr atom has moved 2.1 Å from its site, and is already partly removed. With 3 hfac, the Cr atom has moved 2.3 Å from its site, and is already partly removed. hfac is hexafluoroacetylacetonate. By a learned potential, the surface with 3 hfac on its Cr atom and 3 H on its O atoms is metastable by about 1.1 eV. Its own record lists a doubt.", "r²SCAN+rVV10": -2.19, "HSE06-D3(BJ)": -1.66, "rev-vdW-DF2": -1.39, "RPBE": 0.83}], "agreement": {"margin": 0.03, "all methods but RPBE": {"on_each_member's_sign": {"agree": 3, "disagree": 0}, "on_each_pair's_order": {"agree": 3, "disagree": 0}}, "all methods": {"on_each_member's_sign": {"agree": 2, "disagree": 1}, "on_each_pair's_order": {"agree": 3, "disagree": 0}}, "HSE06-D3(BJ) against r²SCAN+rVV10": {"on_each_member's_sign": {"agree": 3, "disagree": 0}, "on_each_pair's_order": {"agree": 3, "disagree": 0}, "mean_difference": 0.383, "mean_absolute_difference_as_percent_of_the_mean_size": 15.1, "mean_absolute_difference_in_changes_between_members_as_percent_of_their_mean_size": 27.6}, "rev-vdW-DF2 against r²SCAN+rVV10": {"on_each_member's_sign": {"agree": 3, "disagree": 0}, "on_each_pair's_order": {"agree": 3, "disagree": 0}, "mean_difference": 0.677, "mean_absolute_difference_as_percent_of_the_mean_size": 26.7, "mean_absolute_difference_in_changes_between_members_as_percent_of_their_mean_size": 29.6}, "RPBE against r²SCAN+rVV10": {"on_each_member's_sign": {"agree": 2, "disagree": 1}, "on_each_pair's_order": {"agree": 3, "disagree": 0}, "mean_difference": 2.42, "mean_absolute_difference_as_percent_of_the_mean_size": 95.5, "mean_absolute_difference_in_changes_between_members_as_percent_of_their_mean_size": 107.1}}}]}